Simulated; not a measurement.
{"formula": "RbAgCuF6", "space_group": "C2", "property": "refractive index and optical absorption", "method": {"name": "r²SCAN by independent particles, moved to HSE06's gap, without excitons, local fields, phonons or spin–orbit coupling", "program": "dft", "known_error": "We have no test on magnets, and in our tests on 54 other crystals with direct gaps over 1.2 eV, it missed the refractive index measured below the gap by 3% on average."}, "notes": ["The onsets share the error of HSE06's gap. In our tests on 44 magnetic insulators of 3d metals, HSE06 missed the measured gap, mostly an edge of absorption, by 0.7 eV on average, and was usually too wide.", "The remaining notes are on the crystal's structure and ground state.", "r²SCAN can choose the wrong magnetic order, or give one to a crystal that really has none."], "caution": "Some of these results are doubtful; see the notes after them.", "values": {"refractive_index_at_long_wavelengths": 1.61, "electronic_permittivity": 2.59, "refractive_index_at_589_nm": 1.68, "refractive_index_at_589_nm_by_polarisation": {"at 10° from c": 1.55, "nearly perpendicular to the bc plane": 1.72, "along b": 1.78}, "birefringence_at_long_wavelengths": 0.173, "birefringence_at_589_nm": 0.227, "abbe_number": null, "onset_of_direct_absorption_at_1_per_μm_eV": 2.64, "onset_above_band_gap_eV": 0.1, "onset_of_direct_absorption_at_10_per_μm_eV": 2.65, "direct_absorption_at_589_nm_per_μm": 0, "efficiency_of_an_ideal_solar_cell_0.5_μm_thick_by_direct_absorption_percent": 6.9}, "structure": {"cell": {"a": 5.651, "b": 9.433, "c": 5.919, "beta": 91.24}, "sites": [["Rb", "2a", 0, 0, 0], ["Ag", "2b", 0, 0.3282, 0.5], ["Cu", "2b", 0, 0.6618, 0.5], ["F", "4c", 0.1222, 0.5079, 0.683], ["F", "4c", 0.1341, 0.7927, 0.6973], ["F", "4c", 0.2098, 0.1685, 0.6634]], "relaxed_in": "r²SCAN", "starting_structure": "a calculated one from the Alexandria database"}, "ground_state": {"method": "r²SCAN", "program": "dft", "energy_above_hull_meV_per_atom": 44, "magnetic_order": "antiferromagnetic", "kind_of_order_is_decided_in_this_method": false}, "notes_on_the_results": {"notes": ["Every transition is moved up by 1.79 eV, which makes the least direct gap 2.64 eV, as in HSE06. The band gap in HSE06 is 2.54 eV, and without phonons nothing is absorbed between the two.", "The transition across r²SCAN's least direct gap is weak: its Kane energy 2|p|²/m is 0.01 eV, as a mean over polarisations. No transition at that point up to 3.0 eV higher has a mean Kane energy of 1 eV. But absorption is strong just above that gap, so the transition across the least direct gap doesn't describe the edge.", "Some polarisation reaches 1 per μm at 2.64 eV, and each has done so by 3.54 eV. But they don't all reach it at once until 3.73 eV.", "Up to 10 eV, the mean ε₂, smoothed by 0.1 eV, has peaks of 0.78 at 3.1 eV, 0.98 at 3.6 eV, 4.1 at 5.5 eV and 1.2 at 7.0 eV.", "The mean index rises by 0.1532 from 656 to 486 nm, for an Abbe number of 4.5, which doesn't count, since the crystal absorbs at or near those wavelengths.", "Sunlight (AM1.5G) offers 5.7 mA/cm² above the band gap of 2.54 eV, of which a film 500 nm thick on a mirror, with no reflection at its front, absorbs 3.4 by direct transitions. With only the radiative loss of a perfect absorber with that gap, a film's efficiency would be 6.9%. That is as uncertain as the absorption near the edge.", "The shift exceeds the gap that it corrects, so the strength of the absorption near the edge is uncertain. Where that absorption is strong, the index is uncertain too, even at long wavelengths. In a magnet one shift for all transitions is crude, and those within an ion's own shell, which colour many such crystals, are missing.", "The remaining notes are on the crystal's structure and ground state.", "The magnetic order is undecided, since the lowest states are too close to rank with confidence.", "The gap depends on the order: in r²SCAN and on the same k-points, another state, with a net moment of 1.0 μB per formula unit, has a gap that is 0.16 eV wider.", "Without a U, the gap in r²SCAN of a compound with moments on an open d shell can be several times too narrow."]}, "run_times": {"this_property": ["HSE06 single point with band energies (18 atoms, 24 k-points, bands at 4 k-points, spin-polarised): 45 s on 16 vCPUs (Intel Xeon).", "r²SCAN single point with independent-particle optics (18 atoms, 120 k-points, 60-point k-mesh for the optics, 153 bands, k·p interpolation between the k-points, spin-polarised): 67 s on 16 vCPUs (Intel Xeon).", "r²SCAN single point with independent-particle optics (18 atoms, 120 k-points, 1 k-point for the optics, 25 empty bands, spin-polarised): 40 s on 16 vCPUs (AMD EPYC).", "Together these used 41 vCPU-minutes."]}}